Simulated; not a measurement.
{"property": "capture of carriers at a defect's level", "host": "α-quartz SiO₂", "formula": "SiO2", "space_group": "P3_221", "defect": "P on a site of Si next to an interstitial O", "symbol": "P_Si–O_i", "level": "(+1/0)", "series": ["Capture at the levels of P_Si–O_i in α-quartz SiO₂", "Capture at the (+1/0) level of P_Si in α-quartz SiO₂, alone and with a neighbouring defect", "Capture at the (+1/0) level of O_i in α-quartz SiO₂, alone and with a neighbouring defect"], "method": "Every value is calculated by DFT, and not measured, in our plane-wave PAW DFT code. Each is under its method's name: the screened hybrid HSE06; DD-r²SCAN, which is r²SCAN with a share of 1/ε∞ = 0.417 of unscreened exact exchange; the middle-range hybrid HISS; or plain r²SCAN, whose gap is too narrow. The cell has 144 sites, on r²SCAN's lattice, with one mean-value k-point and smooth cutoffs centred on 510 eV (HSE06 and HISS) and 540 eV (DD-r²SCAN and r²SCAN). Each charge's start came from a search of many sites, shapes and spins in r²SCAN and HSE06, on an earlier build. HSE06 relaxed those starts. To find two states that a downhill path joins, one charge's structure is then given the other charge and relaxed. Each method relaxed both states at those spins, and followed each along the line through the minima, with closed shells kept unpolarised. Lower electronic states were searched for at both minima's structures, and not at the other points. The points take a looser SCF tolerance than the default, which moved a test's energy by under 0.2 meV. Where the carrier leaves its orbital on the defect, the difference of the two curves is extended as a straight line. Levels have Kumagai and Oba's correction (Phys. Rev. B 89, 195205), and count from that method's own band edges. The ions beyond the cell are added, as a second vibration that a point charge displaces, to the relaxation energies, Huang–Rhys factors, light, barriers and cross-sections. Cross-sections follow Alkauskas, Yan and Van de Walle (Phys. Rev. B 90, 075202), on each method's anharmonic curves. All take HSE06's electron–phonon coupling with the bands within 26 meV of the edge, uncorrected for the cell's charge, and a point charge's Sommerfeld factor at HSE06's harmonic mean mass. That analysis is by our own code. There is no spin–orbit coupling, dispersion term, vibrational entropy or narrowing of the gap by vibrations.", "lab_check": {"result": "This kind missed most of the marks that were set before it was compared with measurements. Only its levels passed. The figures are HSE06's, mostly for Si, Ge and GaN, and no gate oxide or silicon nitride was checked.", "levels": "Passed in HSE06 and DD-r²SCAN, and missed in the other two. 55 of 57 were found, and missed by 0.13 eV on average (10% of the gap), and by up to 0.67. DD-r²SCAN's missed by 0.13, HISS's by 0.18 and r²SCAN's by 0.28. Differences within a host missed by 0.14 eV, which is 90% of their mean size, though those over 0.2 eV had the right sign in 93% of pairs. The only three in oxides (Ga₂O₃ and ZnO) were all about 0.4 eV too shallow (34 to 71% of their depth). HSE06's gaps of GaN and AlN are 8% too narrow, and the other hybrids' 5 to 16% too wide. Oxides' gaps may be further off.", "relaxation_energies": "Missed. 20 were too large by 0.17 eV on average (53% of the measured mean), as an offset and not a factor, and the other hybrids' were larger still. In GaN about 0.07 eV of that comes from how the measured ones are defined. Changes within a host were good to 28%, and those over 0.1 eV had the right sign in 96% of pairs. Ten phonon energies were 37% too low, largely as they leave out the ions beyond the cell.", "light": "Missed. All 16 energies were too low, by 0.45 eV on average (17%; DD-r²SCAN's missed by 12% and HISS's by 11%) and by up to 1.3 in ZnO, though changes over 0.2 eV within a host all had the right sign. Ten widths in GaN were within 11% on average, but their order was unreliable.", "cross_sections": "Missed badly. 30 of 44 got a value. The 16 that release under three times their relaxation energy were off by a median factor of 10, and by up to 10⁵. The other 14 were off by a median factor of about 6,000, and by up to 10¹⁰ or more, nearly all too low, as were all 7 at attractive centres.", "barriers": "Missed. The cross-sections' own had a value for only 11, which missed by 0.02 eV on average, or as much as their size. Of the 16 classical barriers on the curves, 8 were under 0.1 eV, and the rest were 0.12 to 2.3 eV. So a high barrier or a small cross-section here doesn't show that the real capture is slow."}, "known_error": "A random sample, of 69 levels of 25 defects, was repeated in HSE06 in a cell about twice as large, at one k-point. In gaps over 2 eV the levels moved by 0.3% of the gap on average, the relaxation energies by 1.5% of their mean and the barriers by 5% of theirs. In narrower gaps those were 1.3%, 7% and 27%, the last mostly in a few cases. Cross-sections typically moved under twofold, but at worst by over 10⁵ (in Ge). By the later, fuller set of those repeats, about one in nine distances between the minima, and one in seven Huang–Rhys factors, moved by 10% or more. Searching 26 crossings in all coordinates changed their barriers by about 20% of their mean, and lowered 5 by over 0.1 eV. In a small cell, VASP's HSE06 repeated 172 sums of the two relaxation energies to 0.3% of their mean in the wider gaps, and to 0.5% in the narrower. In one more it ended in another electronic state, and was 55% higher. A barrier that rests on an extended curve is rough. Searching 61 defects again, with three times the random moves, found a lower state at 7 of their 183 stable charges (4%).", "definitions": "Q is the mass-weighted distance along the straight line from the higher charge's minimum (x = 0) to the lower's (x = 1). A charge's relaxation energy is its energy at the other's structure above its own minimum. Its phonon energy is from the cell's curvature along Q about that minimum, and its Huang–Rhys factor counts the phonons in its relaxation. A barrier on the curves is the least classical energy at which the two states meet, with the carrier at its band's edge. Tunnelling or a crossing off the line can make a real activation energy far lower, and a repulsive centre's field adds to it. Marcus's is (released − λ)²/4λ, for the mean relaxation energy λ, where the two are within twofold. A capture is inverted if it releases more than the final charge's relaxation energy. Light's energies are vertical ones, between the level and that band's edge. They're given where they lie in the gap and both charges keep the carrier on the defect, and don't show that it glows. A width is at half height, for a Gaussian. It takes one vibration along the line for all those in the cell, and so is narrower than they would give wherever soft and stiff ones both take part. A cross-section is for direct capture by many phonons alone, into one final structure, and is the coefficient over √(3kT/m), with the density-of-states mass. It leaves out capture through excited or hydrogen-like states, other vibrations, Auger capture and light, so a real one can be far larger. The carrier is taken to be in its band, though many oxides trap holes by themselves. A host's atom between the sites, with an empty site beside it, has sometimes just swung aside by about 1 Å, with its bonds whole. A small v is a vacancy.", "notes_with_values_in_HSE06_unless_they_name_another_method": ["Some of these results are doubtful; see the notes after them."], "band_gap_eV": {"HSE06": 7.82, "DD-r²SCAN": 10.58, "HISS": 8.97, "r²SCAN": 6.61}, "level_above_valence_band_eV": {"HSE06": 2.79, "DD-r²SCAN": 4.27, "HISS": 3.47, "r²SCAN": 1.74}, "distance_between_the_minima_u½Å": {"HSE06": 5.83, "DD-r²SCAN": 6.1, "HISS": 6.08, "r²SCAN": 5.66}, "longest_move_of_an_atom_Å": {"HSE06": 0.74, "DD-r²SCAN": 0.78, "HISS": 0.78, "r²SCAN": 0.72}, "part_of_each_relaxation_energy_from_ions_beyond_the_cell_eV": 0.33, "states": [{"charge": 1, "net_spin_μB": 0, "structure_in_HSE06": "One P lies 0.35 Å from a 4-fold site of Si, with 4 O at 1.51 to 1.57 Å. One O lies 0.84 Å from a 2-fold site of O, with 1 O at 1.43 Å and 1 P at 1.57 Å. Those two atoms are 1.57 Å apart.", "relaxation_is_a_rough_one_from_an_extended_curve_in": "r²SCAN", "relaxation_energy_eV": {"HSE06": 3.65, "DD-r²SCAN": 4.54, "HISS": 4.39, "r²SCAN": 2.76}, "phonon_energy_meV": {"HSE06": 48, "DD-r²SCAN": 51, "HISS": 51, "r²SCAN": 46}, "Huang_Rhys_factor": {"HSE06": 71.0, "DD-r²SCAN": 86.0, "HISS": 83.0, "r²SCAN": 56.0}}, {"charge": 0, "net_spin_μB": 1, "structure_in_HSE06": "One P lies on a 4-fold site of Si, with 5 O at 1.56 to 1.68 Å. One O lies between the sites, with 1 P at 1.56 Å and 4 O at 2.13 to 2.73 Å. Those two atoms are 1.56 Å apart.", "relaxation_is_a_rough_one_from_an_extended_curve_in": "HSE06, HISS and r²SCAN", "relaxation_energy_eV": {"HSE06": 5.16, "DD-r²SCAN": 5.75, "HISS": 5.7, "r²SCAN": 4.68}, "phonon_energy_meV": {"HSE06": 39, "DD-r²SCAN": 43, "HISS": 42, "r²SCAN": 39}, "Huang_Rhys_factor": {"HSE06": 130.0, "DD-r²SCAN": 130.0, "HISS": 130.0, "r²SCAN": 120.0}}], "electron_capture": {"reaction": "P_Si–O_i(+1) + e⁻ → P_Si–O_i(0)", "centre": "attractive", "energy_released_eV": {"HSE06": 5.03, "DD-r²SCAN": 6.31, "HISS": 5.51, "r²SCAN": 4.86}, "barrier_rests_on_an_extended_curve_in": "HSE06, DD-r²SCAN, HISS and r²SCAN", "barrier_on_the_curves_eV": {"HSE06": 0.0, "DD-r²SCAN": 0.02, "HISS": 0.0, "r²SCAN": 0.0}, "Marcus's_barrier_eV": {"HSE06": 0.02, "DD-r²SCAN": 0.07, "HISS": 0.01, "r²SCAN": 0.09}, "emitted_light_eV": {"DD-r²SCAN": 0.56}, "direct_multiphonon_cross_section_at_300_K_cm²": {"HSE06": 1.9e-14, "DD-r²SCAN": 1.2e-14, "HISS": 1.9e-14, "r²SCAN": 1.8e-14}, "its_range_among_the_hybrids_in_decades": 0.2, "in_HSE06": {"coupling_eV_per_u½Å": 0.0053, "coupling_taken_at": "P_Si–O_i(0)", "Sommerfeld_factor_at_300_K": 25.0, "coefficient_at_300_K_cm³_per_s": 3.2e-07, "cross_section_cm²": {"150 K": 4.2e-14, "450 K": 1.1e-14}, "its_activation_energy_near_300_K_eV": -0.03}}, "hole_capture": {"reaction": "P_Si–O_i(0) + h⁺ → P_Si–O_i(+1)", "centre": "neutral", "energy_released_eV": {"HSE06": 2.79, "DD-r²SCAN": 4.27, "HISS": 3.47, "r²SCAN": 1.74}, "barrier_on_the_curves_eV": {"DD-r²SCAN": 0.02}, "Marcus's_barrier_eV": {"HSE06": 0.15, "DD-r²SCAN": 0.04, "HISS": 0.12, "r²SCAN": 0.26}, "absorbed_light_that_frees_the_carrier_eV": {"DD-r²SCAN": 10.02}, "doubts_on_the_cross_section": "In HSE06 and HISS the curves cross close to the minimum at which the coupling was taken, where a coupling that is linear in the move vanishes, so the cross-section may be off tenfold or more, mostly by being too small.", "direct_multiphonon_cross_section_at_300_K_cm²": {"HSE06": 7.5e-17, "HISS": 6.9e-17, "r²SCAN": 1.2e-18}, "its_range_among_the_hybrids_in_decades": 0.0, "in_HSE06": {"coupling_eV_per_u½Å": 0.065, "coupling_taken_at": "P_Si–O_i(0)", "Sommerfeld_factor_at_300_K": 1.0, "coefficient_at_300_K_cm³_per_s": 4.3e-10, "cross_section_cm²": {"150 K": 8.1e-18, "450 K": 2.4e-16}, "its_activation_energy_near_300_K_eV": 0.08}}, "agreement_between_methods": {"the_level_lies": {"in the gap's lower half": "HSE06, DD-r²SCAN, HISS and r²SCAN"}, "the_lower_barrier_on_the_curves_is": {"the electron's": "HSE06, HISS and r²SCAN", "neither, within 0.05 eV or both too high": "DD-r²SCAN"}, "the_electron's_capture_is": {"not inverted": "HSE06 and HISS", "inverted": "DD-r²SCAN and r²SCAN"}, "the_hole's_capture_is": {"not inverted": "HSE06, DD-r²SCAN, HISS and r²SCAN"}, "range_of_λ_among_the_hybrids_as_percent_of_its_mean": 15}, "atoms_in_HSE06": {"orbital_that_takes_the_carrier": "By Löwdin's projections at x = 0.43 and one k-point, which can make like atoms differ, it has 46% on O1 (mostly p) and 45% on O2 (mostly p), and 0% on the half of the atoms that is furthest from the defect.", "bonds_and_near_distances_that_change_most_Å_from_+1_to_0": ["O2–O1 1.429 → 2.126", "P1–O2 2.347 → 1.676", "O3–P1 1.512 → 1.668", "Si1–O4 1.688 → 1.633", "O5–P1 1.515 → 1.570", "O4–P1 1.514 → 1.569"], "columns": "atom | place at x = 0, in Å from the defect's middle | move to x = 1, in Å | moments at x = 0 and 1, in μB | Bader charges likewise", "nearest_atoms": ["P1 | 0.49 0.46 -0.40 | -0.29 -0.11 0.29 | 0.00 0.01 | 3.93 3.92", "O1 | -0.49 -0.46 0.40 | -0.09 -0.54 -0.50 | 0.00 0.71 | -0.85 -0.96", "O2 | -0.72 0.28 1.60 | 0.13 0.28 -0.25 | 0.00 0.14 | -0.79 -1.53", "O3 | 0.70 -0.40 -1.62 | 0.07 0.17 0.05 | 0.00 0.12 | -1.62 -1.54", "O4 | 1.73 0.75 0.42 | -0.11 -0.15 0.08 | 0.00 0.00 | -1.62 -1.63", "O5 | -0.14 1.78 -0.80 | -0.15 -0.07 0.07 | 0.00 0.00 | -1.62 -1.63", "Si1 | 2.74 0.25 1.67 | -0.07 -0.03 0.01 | 0.00 0.00 | 3.35 3.35"]}, "curves_in_HSE06": {"columns": "x | Q in u½Å | the cell's energy in eV above its own minimum, of P_Si–O_i(+1) | of P_Si–O_i(0). Brackets mark a point that the curve leaves out, as one charge's electrons are changing their state there or before it, and a dash one that wasn't obtained.", "points": ["-0.46 | -2.69 | 2.599 | –", "-0.35 | -2.02 | 1.412 | –", "-0.24 | -1.37 | 0.620 | –", "-0.13 | -0.77 | 0.183 | (5.061)", "0.00 | 0.00 | 0.000 | (4.701)", "0.14 | 0.83 | 0.175 | 3.363", "0.29 | 1.67 | 0.613 | 2.213", "0.43 | 2.50 | 1.197 | 1.368", "0.57 | 3.33 | 1.821 | 0.768", "0.71 | 4.16 | 2.405 | 0.356", "0.86 | 5.00 | 2.902 | 0.098", "1.00 | 5.83 | 3.321 | 0.000", "1.18 | 6.85 | 3.881 | 0.226", "1.28 | 7.44 | (4.351) | 0.640", "1.39 | 8.09 | (5.126) | 1.434", "1.50 | 8.73 | – | 2.631"]}, "host_crystal": {"primitive_cell_Å": ["4.9192 0.0000 0.0000", "-2.4596 4.2602 0.0000", "0.0000 0.0000 5.4160"], "supercell_matrix": [[-2, 1, 0], [-2, -3, 0], [2, 1, 2]], "nearest_image_Å": 13, "means_over_directions_in_r²SCAN": {"optical_permittivity": 2.4, "static_permittivity": 4.5, "mean_longitudinal_optical_phonon_meV": 124}, "masses_of_one_band_and_valley_in_HSE06": {"electron": {"density_of_states": 0.49, "harmonic_mean": 0.49}, "hole": {"density_of_states": 4.2, "harmonic_mean": 3.0}}}, "notes_on_the_results": {"notes_with_values_in_HSE06_unless_they_name_another_method": ["At the other charge's structure P_Si–O_i(+1) has a lower electronic state than the one whose values are given: by 0.28 eV in HSE06 (net spin 0 μB), 0.69 eV in DD-r²SCAN (net spin 2 μB) and 0.43 eV in HISS (net spin 2 μB).", "This P_Si–O_i(0) lies 0.02 eV above the lowest that was found at that charge. The level between the two charges' lowest states is at 2.77 eV from the valence band's edge.", "When the lowest P_Si–O_i(0) was given a hole, it relaxed to a state 0.19 eV above the lowest P_Si–O_i(+1).", "In HSE06, DD-r²SCAN, HISS and r²SCAN an atom moves by over 0.6 Å, so one straight vibration describes the change only roughly.", "A level that involves a strongly relaxed state can depend on the cell. "]}, "run_times": ["HSE06 relaxation and search for lower electronic states in our DFT code, 4 runs (145 atoms): 22 to 42 s each on one H100.", "HSE06 in our DFT code: both charges' relaxations, the points of both curves, and the searches for lower electronic states (145 atoms): 159 s on one H100.", "HSE06 relaxation of the perfect supercell, and band edges in the primitive cell, in our DFT code (144 atoms): 15 s on one H200.", "HSE06 electron–phonon couplings with the band edges in our DFT code (145 atoms): 113 s on one H100.", "DD-r²SCAN in our DFT code: both charges' relaxations, the points of both curves, and the searches for lower electronic states (145 atoms): 273 s on one H100.", "DD-r²SCAN relaxation of the perfect supercell, and band edges in the primitive cell, in our DFT code (144 atoms): 14 s on one H200.", "HISS in our DFT code: both charges' relaxations, the points of both curves, and the searches for lower electronic states (145 atoms): 271 s on one H100.", "HISS relaxation of the perfect supercell, and band edges in the primitive cell, in our DFT code (144 atoms): 24 s on one H200.", "r²SCAN in our DFT code: both charges' relaxations, the points of both curves, and the searches for lower electronic states (145 atoms): 686 s on 32 vCPUs (AMD EPYC 9755).", "r²SCAN relaxation of the perfect supercell, and band edges in the primitive cell, in our DFT code (144 atoms): 10 s on 32 vCPUs (AMD EPYC)."]}